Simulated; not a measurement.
{"formula": "KSbO3", "space_group": "R-3", "property": "effective masses", "method": {"name": "r²SCAN without spin–orbit coupling or phonons, as the bare bands' conductivity masses, averaged over each edge's carriers at 300 K", "program": "The DFT code and BoltzTraP2 26.3.1", "known_error": "We have no test on bands as narrow as its holes', whose masses depend strongly on the functional, and whose real carriers often hop as small polarons, while in our tests the electrons' masses of 12 semiconductors were 8% off HSE06's."}, "notes": ["A carrier's mass is the harmonic mean over directions.", "The distance to the next band is the least at one k-point, among the states within 0.1 eV of the edge.", "Coordinates of k are in the reciprocal axes of the conventional cell.", "The remaining notes are on the crystal's structure and ground state.", "A real form can lie above another if it is made at high pressure or temperature. DFT can also misrank two forms, as r²SCAN puts rutile above anatase, and hcp Co above bcc.", "The gap in r²SCAN is typically 20 to 30% too narrow, by our tests."], "caution": "The crystal's structure or ground state is in some doubt; see the notes after the results.", "structure": {"cell": {"a": 5.397, "c": 18.313}, "sites": [["K", "6c", 0, 0, 0.1416], ["Sb", "6c", 0, 0, 0.336], ["O", "18f", 0.0049, 0.4, 0.9379]], "relaxed_in": "r²SCAN", "starting_structure": "a calculated one from the Materials Project"}, "values": {"electron_mass_mₑ": 0.46, "electron_masses_by_direction_mₑ": {"in the ab plane": 0.39, "along c": 0.73}, "electron_density_of_states_mass_mₑ": 0.47, "effective_density_of_conduction_states_at_300_K_per_cm3": 8.1e+18, "conduction_bottom_at": "Γ", "distance_to_the_next_conduction_band_eV": 2.96, "hole_mass_mₑ": 8.7, "hole_masses_by_direction_mₑ": {"in the ab plane": 7.2, "along c": 15}, "hole_density_of_states_mass_mₑ": 24, "effective_density_of_valence_states_at_300_K_per_cm3": 3e+21, "valence_top_at": "near k = (0.32, −0.18, 0.77)", "distance_to_the_next_valence_band_eV": 0.0}, "ground_state": {"method": "r²SCAN", "program": "dft", "energy_above_hull_meV_per_atom": 6, "magnetic_order": "none"}, "notes_on_the_results": {"notes": ["The remaining notes are on the crystal's structure and ground state.", "The crystal lies 6 meV per atom above another structure of this formula, a measured one (COD 1011292) in space group Pn-3."]}, "run_times": {"this_property": ["r²SCAN single point with band energies, 2 runs (10 atoms, 81 k-points): 6 s (bands at 1 k-point) and 10 s (bands at 74 k-points) on 4 vCPUs (AMD EPYC).", "r²SCAN single point with band energies, 4 runs (10 atoms, 81 k-points): from 8 s (bands at 264 k-points) to 11 s (bands at 320 k-points) on 16 vCPUs (AMD EPYC), summing to 37 s.", "BoltzTraP2, band interpolation and Boltzmann transport (10 atoms, 6 bands, 588 irreducible k-points): 9 s on 4 vCPUs (AMD EPYC).", "Together these used 12 vCPU-minutes."]}}